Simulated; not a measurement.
{"formula": "Bi3SbTe6", "space_group": "R-3m", "property": "Raman spectrum", "method": {"name": "harmonic modes at Γ, from force constants by displacements in r²SCAN+rVV10, and Born charges and Raman tensors by perturbation theory in r²SCAN, with Placzek's formula for a powder's areas at 532 nm and 300 K, off resonance", "program": "The DFT code, with our own scripts for the modes, their symmetries and their areas", "known_error": "In our tests on 40 insulators, half of 110 measured Raman lines were met within 1.4%, and nine in ten within 7%."}, "notes": ["Strongest means of largest area. Widths aren't calculated, and a narrow line may stand taller.", "Only a few kinds of bond are examined in naming a mode's motion, so it may also stretch others.", "The vibrations are calculated without spin–orbit coupling, which can shift them with such heavy atoms.", "The remaining notes are on the crystal's structure and ground state.", "The ground state's band edges weren't searched for again with spin–orbit coupling, so its gap with that may be too wide. The ground state's two gaps alone don't show whether spin–orbit coupling has inverted the bands.", "Without spin–orbit coupling, the gap in r²SCAN+rVV10 of a compound of Pb, Bi or Po can be far wider than the real one, as it is in PbTe and Bi₂Te₃.", "With spin–orbit coupling a gap in r²SCAN+rVV10 is usually too narrow, unless the bands are inverted, so it needn't be nearer the real one than the gap without."], "caution": "Some of these results are doubtful; see the notes after them.", "structure": {"cell": {"a": 8.737, "c": 31.327}, "sites": [["Bi", "18h", 0.1659, 0.8341, 0.7316], ["Sb", "6c", 0, 0, 0.3972], ["Te", "3a", 0, 0, 0], ["Te", "6c", 0, 0, 0.2126], ["Te", "9e", 0.5, 0, 0], ["Te", "18h", 0.162, 0.838, 0.5481]], "relaxed_in": "r²SCAN+rVV10", "starting_structure": "an ordered model of a disordered alloy, made by putting other elements into a structure from the Materials Project or the Crystallography Open Database and relaxing it with the learned potential PET-OMat"}, "values": {"lines_allowed_by_symmetry": 14, "strongest_line_cm-1": null, "strongest_line_percent_of_area": null, "strongest_line_efficiency_1e-9_per_cm_per_sr": null, "total_efficiency_1e-9_per_cm_per_sr": null, "lines": [{"frequency_cm-1": 40, "symmetry": "Eg", "area_percent_of_strongest": null, "kinetic_energy_and_motion": "Bi 63%, Te 29%"}, {"frequency_cm-1": 51, "symmetry": "Eg", "area_percent_of_strongest": null, "kinetic_energy_and_motion": "Bi 74%, Te 25%"}, {"frequency_cm-1": 53, "symmetry": "Eg", "area_percent_of_strongest": null, "kinetic_energy_and_motion": "Bi 50%, Te 35%"}, {"frequency_cm-1": 55, "symmetry": "A1g", "area_percent_of_strongest": null, "kinetic_energy_and_motion": "Te 36%, Bi 33%, Sb 31%"}, {"frequency_cm-1": 63, "symmetry": "A1g", "area_percent_of_strongest": null, "kinetic_energy_and_motion": "Te 54%, Bi 27%, Sb 19%"}, {"frequency_cm-1": 72, "symmetry": "A1g", "area_percent_of_strongest": null, "kinetic_energy_and_motion": "Bi 52%, Te 45%"}, {"frequency_cm-1": 75, "symmetry": "Eg", "area_percent_of_strongest": null, "kinetic_energy_and_motion": "Te 65%, Bi 21%"}, {"frequency_cm-1": 96, "symmetry": "Eg", "area_percent_of_strongest": null, "kinetic_energy_and_motion": "Te 65%, Bi 22%; stretches Bi–Te"}, {"frequency_cm-1": 107, "symmetry": "A1g", "area_percent_of_strongest": null, "kinetic_energy_and_motion": "Te 75%"}, {"frequency_cm-1": 108, "symmetry": "Eg", "area_percent_of_strongest": null, "kinetic_energy_and_motion": "Te 80%, Bi 18%; stretches Bi–Te"}, {"frequency_cm-1": 111, "symmetry": "Eg", "area_percent_of_strongest": null, "kinetic_energy_and_motion": "Te 69%, Bi 22%; stretches Bi–Te"}, {"frequency_cm-1": 135, "symmetry": "A1g", "area_percent_of_strongest": null, "kinetic_energy_and_motion": "Bi 49%, Te 45%; stretches Bi–Te"}, {"frequency_cm-1": 140, "symmetry": "Eg", "area_percent_of_strongest": null, "kinetic_energy_and_motion": "Sb 37%, Te 33%, Bi 31%; stretches Sb–Te and Bi–Te"}, {"frequency_cm-1": 154, "symmetry": "A1g", "area_percent_of_strongest": null, "kinetic_energy_and_motion": "Te 46%, Sb 30%, Bi 25%; stretches Sb–Te and Bi–Te"}], "optical_modes_by_where_symmetry_allows_them": {"Raman": "6A1g + 8Eg", "infrared": "8A2u + 11Eu", "neither Raman nor infrared": "3A1u + 2A2g"}, "mean_electronic_permittivity": 26.61}, "ground_state": {"method": "r²SCAN+rVV10", "program": "dft", "energy_above_hull_meV_per_atom": 0, "magnetic_order": "none"}, "notes_on_the_results": {"notes": ["In r²SCAN+rVV10 the least direct gap is only 0.56 eV, under our limit of 0.7 eV, below which a response of third order depends strongly on the gap, and may not be converged. So the lines' areas are unsettled, and nothing that rests on them counts as a value.", "Its lines under 50 cm⁻¹ aren't counted among the strongest, in the shares or in the efficiencies. They lie close to the laser's own line, and their areas go nearly as the inverse square of an unsure frequency. As calculated, and in percent of the strongest line above 50 cm⁻¹, the area is 4 at 40 cm⁻¹.", "By the unsettled areas, the line of largest area above 50 cm⁻¹, at 111 cm⁻¹ and of symmetry Eg, has an efficiency of 822975 × 10⁻⁹ per cm and steradian, and 52% of the area of all the lines above 50 cm⁻¹. Together, they have 1575535 × 10⁻⁹ per cm and steradian.", "With a least direct gap of only 0.56 eV in r²SCAN+rVV10, the Raman strengths are rough, and in our test a gap of 1.2 eV gave ZnO the wrong strongest line. They grow fast as a gap narrows, so any error in the gap shows in them, and a laser of 2.33 eV that is near the real gap, or above it, gives other strengths, by resonance.", "A separate calculation of its harmonic spectrum, by frozen waves, found no imaginary mode at its own wavevectors."]}, "run_times": {"this_property": ["r²SCAN+rVV10 finite-difference Γ-point phonons with their ground state (20 atoms, 108 k-points): 9.2 min on 16 vCPUs (AMD EPYC).", "r²SCAN DFPT permittivity and Born charges with their ground state (20 atoms, 108 k-points, further k-points of its own for the field's response): 6.7 min on 16 vCPUs (AMD EPYC).", "r²SCAN DFPT Raman tensors and χ⁽²⁾ with their ground state (20 atoms, 3×3×3 k-mesh, 7×7×7 k-mesh for the density and further k-points of its own for the field's response): 70 min on 16 vCPUs (AMD EPYC).", "Together these used 23 vCPU-hours."]}}